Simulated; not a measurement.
{"formula": "Al2O3", "space_group": "R-3c", "property": "relaxed structure and ground state", "method": {"name": "RPBE", "program": "dft", "in_general": "The crystal is relaxed with density functional theory in a plane-wave PAW code, using RPBE, a GGA functional, with spin. DFT starts from a learned potential's guess (PET-MAD or PET-OMat) where that lies near the starting structure, and from the starting structure too where the guess goes far. A few collinear magnetic orders are tried wherever a moment survives, and the relaxation keeps the starting symmetry unless such an order lowers it. All this is at 0 K, for perfectly ordered crystals, without zero-point energy, spin–orbit coupling, a Hubbard U or long-range dispersion forces."}, "structure": {"cell": {"a": 4.843, "c": 13.226}, "sites": [["Al", "12c", 0, 0, 0.1479], ["O", "18e", 0.3063, 0, 0.25]], "relaxed_in": "RPBE", "starting_structure": "a measured one from the Crystallography Open Database", "before_relaxation": {"space_group": "R-3c", "cell": {"a": 4.758, "c": 12.99}, "sites": [["Al", "12c", 0, 0, 0.1477], ["O", "18e", 0.3062, 0, 0.25]]}}, "values": {"volume_Å3_per_atom": 8.95, "density_g_per_cm3": 3.78, "formation_energy_eV_per_atom": -2.777, "band_gap_eV": 5.69, "least_direct_gap_eV": 5.69, "magnetic_order": "none"}, "measured": ["Measured at 298 K: a = 4.758 Å and c = 12.990 Å (Schreyer et al., Journal of Applied Crystallography, 2014; COD 2300448). The relaxed volume is 5.5% larger. In the measured cell, the relaxed fractional coordinates put every atom within 0.01 Å of its measured place."], "notes_on_the_results": {"notes": ["Relaxed Al₂O₃: space group R-3c, 10 atoms in the primitive cell, 8.95 Å³ per atom, 3.78 g/cm³", "Neighbours: Al has 6 O (3 at 1.89 and 3 at 2.01 Å) [AlO₆ octahedron, angles 80 to 101°]. O has 4 Al (2 at 1.89 and 2 at 2.01 Å). The shortest Al–Al distance is 2.70 Å.", "Formation energy: −2.777 eV per atom, from fcc Al (space group Fm-3m) and O₂ molecules.", "Magnetism: no moments survive from a start with parallel spins.", "Band gap (RPBE): 5.69 eV, direct, at Γ."]}, "run_times": {"this_calculation": ["RPBE single point, 2 runs (10 atoms): 2 s (432 k-points) and 9 s (100 k-points, spin-polarised) on 4 vCPUs (Intel Xeon).", "RPBE relaxation (10 atoms, 100 k-points, 7 steps): 7 s on 4 vCPUs (Intel Xeon).", "RPBE single point with band energies, 2 runs (10 atoms, 100 k-points): 3 s (bands at 101 k-points) and 3 s (bands at 11 k-points) on 4 vCPUs (Intel Xeon).", "Together these used 96 vCPU-seconds."]}}